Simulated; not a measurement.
{"material": "amorphous Zn₅₃Sn₃₀Si₁₇ oxide", "family": "amorphous oxide semiconductors", "design": {"base": "Zn", "second": "Si", "second_percent": 17, "third": "Sn", "third_percent": 30, "fourth": null, "fourth_percent": 0}, "nominal_atomic_percent": {"O": 59.51, "Si": 6.88, "Sn": 12.15, "Zn": 21.46}, "method": "One cell of this glass, which learned potentials quenched from the melt and DFT then relaxed. One cell's values scatter about the glass's. Springs kept the hot anions from pairing. So fast a quench leaves more disorder than a real glass has, and the composition may really crystallise or unmix. VASP then calculated the cells in r²SCAN+rVV10 at one k-point, without spin. A cell counts as relaxed if no force is over 0.15 eV/Å. A learned potential proposes how the ions follow a strain or a field, and directions in which it slides are pinned. That can leave one cell's modulus a fifth too high. The moduli are Voigt's averages, an upper bound. Neighbours are counted within 1.32 times the cation's usual distance to its three nearest anions, and their means are over the cations. The mean bond length averages each kind of bond's median. The formation energy is from the elements' crystals and molecules, whose runs had their own cutoff and k-meshes, with no correction. The electrons' responses are plain r²SCAN's. The spectrum is of independent electrons on a finer mesh, with the empty bands raised by HSE06's shift. Tauc's line is fitted where α is 30,000 to 200,000 per cm, and no gap is given where it ends well below the cells' lowest transitions. The index is at 633 nm, from ε∞ in a finite field, with that spectrum's dispersion.", "check_against_measurements": {"summary": "Against measurements on dense films and bulk glasses of oxides and oxynitrides, this method's mean error, and its root-mean-square error in a change, were: density 1% low and 5% (45 cases); Young's modulus 18% low and 21% (29 cases); index 1% high and 3% (34 cases); dielectric constant κ 3% low and 37% (76 cases); Tauc gap 13% low and 23% (31 cases, and 1 with no value). Over amorphous materials of all sorts, they were 1% high and 2% for 50 bond lengths, and 1% high and 13% for 53 coordination numbers. No formation energy or thermal conductivity was compared.", "properties": {"density": {"bar": "met", "least_change_taken_as_resolved": "12%"}, "Young's modulus": {"bar": "missed, with an error in a change of 21% (23% among films), against a bar of 11% and 64% for predicting no change", "least_change_taken_as_resolved": "26%"}, "refractive index": {"bar": "missed, with an error in a change of 4.1% among films, against a bar of 3.5% and 19% for predicting no change", "least_change_taken_as_resolved": "7%"}, "dielectric constant κ": {"bar": "missed, with an error in a change of 37% (45% among films), against a bar of 15% and 90% for predicting no change", "least_change_taken_as_resolved": "57%"}, "mean bond length": {"bar": "missed, with an error in a change of 2.7% among films, against a bar of 2% and 22% for predicting no change", "least_change_taken_as_resolved": "4%"}, "mean coordination number": {"bar": "missed, with an error in a change of 13% (15% among films), against a bar of 10% and 69% for predicting no change", "least_change_taken_as_resolved": "17%"}}}, "atoms_in_the_cell": {"O": 60, "Si": 6, "Sn": 13, "Zn": 22}, "density_g_per_cm3": 5.73, "youngs_modulus_gpa": 124.553, "mean_coordination": 4.902, "mean_bond_length_angstrom": 1.989, "formation_energy_ev_per_atom": -1.906, "bulk_modulus_gpa": 114.536, "shear_modulus_gpa": 47.223, "failures": [], "structure_from_the_learned_potential": {"cubic_cell_side_angstrom": 10.622, "positions_angstrom": {"O": [[8.053, 7.598, 6.971], [7.533, 3.692, 2.499], [3.108, 0.663, 3.458], [2.956, 8.427, 5.378], [0.752, 9.319, 2.767], [9.565, 3.434, 0.112], [2.331, 6.832, 1.691], [6.581, 4.472, 9.805], [3.53, 6.609, 7.734], [7.828, 2.519, 5.007], [10.09, 3.61, 3.705], [2.425, 3.118, 4.093], [1.659, 5.57, 3.83], [8.071, 7.973, 9.775], [8.088, 6.21, 4.152], [2.965, 0.025, 0.698], [3.422, 4.8, 10.008], [0.127, 1.382, 2.201], [5.887, 6.828, 1.718], [3.784, 7.785, 10.174], [9.005, 10.176, 8.548], [6.662, 4.992, 6.648], [5.798, 0.283, 4.013], [0.043, 8.232, 7.705], [3.869, 0.675, 6.317], [5.186, 3.196, 4.397], [4.577, 4.46, 1.596], [2.581, 2.801, 0.959], [8.45, 8.51, 3.092], [6.056, 10.329, 9.443], [1.324, 9.492, 9.89], [4.36, 5.885, 4.58], [2.867, 0.926, 8.742], [8.195, 1.141, 2.362], [0.846, 4.351, 9.009], [5.967, 8.237, 4.892], [0.63, 2.546, 6.357], [6.303, 9.56, 1.467], [1.377, 5.611, 6.534], [6.388, 10.171, 6.805], [9.69, 4.798, 6.01], [10.33, 6.779, 2.665], [4.051, 9.178, 7.889], [3.694, 8.814, 2.75], [4.824, 2.582, 10.2], [3.421, 3.715, 6.873], [5.87, 7.434, 8.496], [8.863, 2.293, 7.565], [1.103, 10.568, 5.574], [9.147, 9.554, 0.828], [9.099, 5.498, 8.562], [0.63, 1.315, 9.948], [9.074, 10.47, 4.832], [0.252, 7.153, 10.367], [8.31, 6.092, 0.987], [0.616, 4.822, 1.348], [5.476, 1.593, 1.764], [10.126, 7.65, 5.115], [7.484, 1.992, 10.156], [5.92, 2.359, 8.014]], "Si": [[3.863, 3.584, 0.396], [1.106, 6.019, 2.351], [9.278, 7.245, 3.778], [4.264, 7.764, 8.64], [1.981, 0.367, 10.028], [6.284, 2.899, 9.542]], "Sn": [[9.879, 6.596, 6.922], [0.915, 4.096, 5.065], [4.608, 10.491, 2.224], [6.572, 2.063, 3.426], [9.868, 5.487, 10.486], [9.637, 10.297, 2.689], [7.548, 8.013, 1.159], [9.358, 2.846, 2.014], [7.223, 9.057, 8.271], [4.833, 0.512, 8.083], [2.572, 4.921, 8.159], [2.143, 9.621, 4.096], [10.059, 8.807, 9.649]], "Zn": [[3.841, 1.911, 4.909], [10.106, 3.717, 7.745], [10.305, 9.416, 6.156], [4.987, 7.417, 3.42], [6.833, 6.72, 5.661], [4.913, 4.516, 5.985], [9.189, 1.387, 9.261], [1.914, 1.931, 2.578], [8.404, 4.356, 4.475], [4.094, 6.367, 0.803], [6.872, 0.519, 0.544], [0.986, 3.131, 10.538], [2.304, 8.551, 0.752], [6.686, 4.992, 1.272], [3.818, 4.408, 3.425], [7.073, 5.842, 8.467], [7.236, 3.062, 6.775], [7.167, 9.837, 4.914], [4.628, 9.239, 5.953], [2.756, 6.579, 5.5], [1.987, 1.158, 6.862], [9.501, 1.56, 5.772]]}}, "structure_relaxed_by_dft": {"cubic_cell_side_angstrom": 10.6, "positions_angstrom": {"O": [[8.043, 7.587, 6.949], [7.513, 3.682, 2.498], [3.1, 0.663, 3.457], [2.923, 8.423, 5.385], [0.76, 9.292, 2.729], [9.542, 3.423, 0.112], [2.338, 6.803, 1.694], [6.566, 4.472, 9.787], [3.505, 6.61, 7.724], [7.819, 2.495, 4.989], [10.065, 3.601, 3.692], [2.419, 3.124, 4.083], [1.645, 5.575, 3.842], [8.054, 7.944, 9.749], [8.058, 6.194, 4.136], [2.968, 0.035, 0.7], [3.426, 4.783, 9.977], [0.127, 1.372, 2.192], [5.871, 6.814, 1.712], [3.776, 7.785, 10.165], [9.001, 10.148, 8.509], [6.653, 4.977, 6.638], [5.779, 0.268, 4.004], [0.064, 8.203, 7.692], [3.862, 0.678, 6.303], [5.179, 3.19, 4.389], [4.579, 4.442, 1.593], [2.581, 2.786, 0.959], [8.425, 8.491, 3.075], [6.051, 10.308, 9.429], [1.327, 9.472, 9.877], [4.351, 5.873, 4.578], [2.863, 0.95, 8.732], [8.169, 1.127, 2.341], [0.84, 4.343, 9.001], [5.947, 8.22, 4.885], [0.634, 2.542, 6.349], [6.277, 9.535, 1.453], [1.357, 5.608, 6.533], [6.384, 10.165, 6.79], [9.658, 4.779, 5.991], [10.306, 6.766, 2.647], [4.03, 9.181, 7.878], [3.67, 8.788, 2.744], [4.824, 2.562, 10.172], [3.401, 3.706, 6.859], [5.851, 7.429, 8.471], [8.85, 2.267, 7.544], [1.086, 10.567, 5.555], [9.13, 9.539, 0.81], [9.083, 5.483, 8.54], [0.618, 1.311, 9.923], [9.062, 10.44, 4.804], [0.262, 7.13, 10.347], [8.3, 6.077, 0.99], [0.626, 4.8, 1.348], [5.454, 1.598, 1.762], [10.103, 7.631, 5.097], [7.485, 1.995, 10.135], [5.914, 2.361, 7.99]], "Si": [[3.865, 3.567, 0.393], [1.105, 6.001, 2.351], [9.251, 7.226, 3.762], [4.245, 7.765, 8.627], [1.98, 0.37, 10.01], [6.282, 2.897, 9.519]], "Sn": [[9.865, 6.575, 6.903], [0.905, 4.087, 5.057], [4.594, 10.464, 2.218], [6.555, 2.049, 3.421], [9.85, 5.469, 10.459], [9.615, 10.269, 2.675], [7.527, 7.992, 1.148], [9.332, 2.835, 2.007], [7.215, 9.045, 8.248], [4.828, 0.522, 8.069], [2.557, 4.92, 8.143], [2.127, 9.606, 4.085], [10.051, 8.784, 9.625]], "Zn": [[3.824, 1.916, 4.902], [10.073, 3.704, 7.733], [10.288, 9.394, 6.156], [4.969, 7.396, 3.412], [6.807, 6.702, 5.652], [4.908, 4.496, 5.979], [9.186, 1.375, 9.246], [1.911, 1.931, 2.576], [8.37, 4.342, 4.461], [4.084, 6.352, 0.799], [6.866, 0.52, 0.545], [0.986, 3.128, 10.528], [2.297, 8.546, 0.792], [6.669, 4.981, 1.279], [3.82, 4.399, 3.416], [7.062, 5.844, 8.453], [7.236, 3.05, 6.753], [7.16, 9.809, 4.909], [4.613, 9.227, 5.936], [2.744, 6.572, 5.487], [1.987, 1.166, 6.86], [9.501, 1.547, 5.749]]}}, "run_times": ["melt and quench on the learned potential PET-MAD-S 1.6 (with VASP's single points, to correct its pressure), 6 runs (99 to 101 atoms): 2,065 to 3,728 s each on 16 vCPUs (AMD EPYC, Intel Xeon).", "r²SCAN+rVV10 relaxation in VASP, 6 runs (99 to 101 atoms): 922 to 3,134 s each on 16 vCPUs (AMD EPYC, Intel Xeon).", "r²SCAN response to a field in VASP, 4 runs (99 to 101 atoms): 1,784 to 3,048 s each on 16 vCPUs (AMD EPYC).", "r²SCAN+rVV10 force constants in VASP, 4 runs (99 to 101 atoms): 1,553 to 2,542 s each on 16 vCPUs (AMD EPYC).", "r²SCAN+rVV10 elastic constants in VASP, 6 runs (99 to 101 atoms): 2,303 to 7,454 s each on 16 vCPUs (AMD EPYC).", "HSE06 levels in VASP, 4 runs (99 to 101 atoms): 186 to 332 s each on 16 vCPUs (AMD EPYC, Intel Xeon).", "r²SCAN optical spectrum in VASP, 4 runs (99 to 101 atoms): 1,479 to 2,586 s each on 16 vCPUs (AMD EPYC)."]}